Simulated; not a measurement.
{"formula": "InZr2S4", "space_group": "P2/m", "property": "plasma frequency and Fermi velocity", "method": {"name": "r²SCAN+rVV10", "program": "The DFT code and BoltzTraP2 26.3.1", "known_error": "In our tests on 28 metals, its plasma frequencies missed the measured ones by 13% in the median and were mostly too high, most of all in the magnets Fe and FeSn, at 1.7 and 2.6 times the measured."}, "notes": ["BoltzTraP2 interpolated the bands from 320 irreducible k-points. The sums over the Fermi surface are at 300 K, without spin–orbit coupling. The plasma frequency is Drude's, unscreened. All electrons are taken to have one mean free path λ, which isn't calculated. Correlations that make electrons heavier are left out."], "values": {"plasma_frequency_eV": 2.85, "rms_fermi_velocity_1e5_m_per_s": 4.71, "resistivity_times_mean_free_path_1e-16_ohm_m2": 29.4, "lowest_plasma_frequency_eV": 1.47, "highest_plasma_frequency_eV": 3.57, "resistivity_times_mean_free_path_along_best_axis_1e-16_ohm_m2": 19.2, "resistivity_times_mean_free_path_along_worst_axis_1e-16_ohm_m2": 110}, "structure": {"cell": {"a": 6.279, "b": 3.613, "c": 7.766, "beta": 92.15}, "sites": [["In", "1a", 0, 0, 0], ["Zr", "1c", 0, 0, 0.5], ["Zr", "1h", 0.5, 0.5, 0.5], ["S", "2m", 0.3242, 0, 0.3055], ["S", "2n", 0.1759, 0.5, 0.6957]], "relaxed_in": "r²SCAN+rVV10", "starting_structure": "a calculated one from the Alexandria database"}, "ground_state": {"method": "r²SCAN+rVV10", "program": "dft", "energy_above_hull_meV_per_atom": 43, "magnetic_order": "none"}, "notes_on_the_results": {"notes": ["The plasma frequency is 3.57 eV along b, 3.08 along a and 1.47 along c, with a root mean square of 2.85. On their own k-mesh, these sums have 0.35 states per eV and atom at the Fermi level.", "The resistivity times λ is 19.2 × 10⁻¹⁶ Ω m² along b, 24.7 normal to the bc plane and 110 along c, with a harmonic mean of 29.4."]}, "run_times": {"this_property": ["r²SCAN+rVV10 single point with band energies, 3 runs (7 atoms, 240 k-points): from 10 s (bands at 124 k-points) to 17 s (bands at 320 k-points) on 16 vCPUs (AMD EPYC), summing to 37 s.", "BoltzTraP2, band interpolation and Boltzmann transport, 2 runs (7 atoms, 2 bands): 3 s (124 irreducible k-points) and 3 s (320 irreducible k-points) on 4 vCPUs.", "Together these used 10 vCPU-minutes."]}}